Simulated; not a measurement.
{"formula": "FeNpO4", "space_group": "P2_1/c", "property": "band gap", "method": {"name": "HSE06, without phonons or spin–orbit coupling", "program": "dft", "known_error": "We have no test on such magnets, and in our tests on four magnetic dioxides of actinides HSE06 missed the measured gap by 0.3 eV on average."}, "notes": ["Spin–orbit coupling, which is left out, splits a partly filled f shell, and may change this gap markedly.", "Coordinates of k are in the reciprocal axes of the conventional cell.", "The remaining notes are on the crystal's structure and ground state.", "A partly filled 5f shell has several states in r²SCAN, and a calculation can end in one that is up to 0.1 eV per atom above the lowest, with another gap and another ranking of the magnetic orders.", "The ground state's moments on neptunium are the spins alone, without the orbital moments that spin–orbit coupling brings. The real moments on neptunium, and their order, may be quite different, or they may vanish.", "r²SCAN puts the filled 5f levels of neptunium too high and the empty ones too low, so the real gap may be much wider than r²SCAN's, as it was by 1.5 to 2 eV in our tests of three dioxides.", "r²SCAN+U can choose the wrong magnetic order, or give one to a crystal that really has none."], "values": {"band_gap_eV": 1.32, "gap_type": "indirect, but nearly direct", "valence_top_at": "zone-boundary point k = (0.5, 0.5, −0.5)", "conduction_bottom_at": "Γ", "least_direct_gap_eV": 1.34, "least_direct_gap_at": "Γ", "band_gap_with_spin_orbit_eV": null, "sizes_of_the_largest_moments_within_atomic_spheres_μB": {"Fe": 3.48, "Np": 1.07}}, "structure": {"cell": {"a": 5.689, "b": 4.946, "c": 6.064, "beta": 114.72}, "sites": [["Fe", "2a", 0, 0, 0], ["Np", "2d", 0.5, 0, 0.5], ["O", "4e", 0.1729, 0.1956, 0.3706], ["O", "4e", 0.3429, 0.7045, 0.6574]], "relaxed_in": "r²SCAN+U (U = 2.5 eV on Fe)", "starting_structure": "a calculated one from the Alexandria database"}, "ground_state": {"method": "r²SCAN+U", "program": "dft", "energy_above_hull_meV_per_atom": 92, "band_gap_eV": 0.71, "band_gap_with_spin_orbit_eV": 0.5, "magnetic_order": "antiferromagnetic"}, "notes_on_the_results": {"notes": ["HSE06 with spin–orbit coupling isn't set up here for magnets. The change that the coupling makes in r²SCAN+U would leave a gap of 1.11 eV, but what it does to this partly filled shell there needn't hold in HSE06."]}, "run_times": {"this_property": ["HSE06 single point with band energies, 2 runs (12 atoms, 75 k-points, bands at 9 k-points, spin-polarised): 4.6 to 5.5 min each on 16 vCPUs (AMD EPYC).", "PBEsol+U single point, 2 runs (12 atoms, 3×3×3 k-mesh, spin-polarised): 14 to 20 s each on 4 vCPUs (Intel Xeon).", "PBEsol+U search for the lowest filling of the orbitals (12 atoms, 3×3×3 k-mesh, spin-polarised, light settings): 98 s on 4 vCPUs (Intel Xeon).", "Together these used 2.8 vCPU-hours."]}}